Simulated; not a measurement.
{"subject": "Diffusion of one Ru adatom on Ru(0001) with a quarter monolayer of O", "series": ["Adatoms on Ru(0001) with a quarter monolayer of O, in which the adatom changes", "Ru adatoms on Ru(0001), with a quarter monolayer of an adsorbate, in which the adsorbate changes"], "substrate": "The cell has Ru₆₄O₄ and one adatom, in 10.79 × 10.79 Å at 60°, and is 23.1 Å high. It was cut from the hcp crystal (a = 2.697 Å in r²SCAN+rVV10, and r²SCAN+rVV10's c/a of 1.577), with close-packed rows along x, and its lowest 32 atoms are held. The added element's arrangement is a chosen model, p(2×2) and begun in the hcp hollows, and wasn't compared with others, such as mixed, clustered or misfitted ones. The clean slab was relaxed in each semilocal method, also from one random shake, which found nothing lower by over 0.02 eV. No other reconstruction was tried, whatever the real face does.", "method": {"r²SCAN+rVV10": "Plane-wave PAW in the DFT code, with a cutoff of 570 eV (the middle of a smooth one), 3 × 3 k-points centred on Γ, Gaussian smearing of 0.15 eV extrapolated to zero, and a dipole correction. Spin is collinear, with a free moment. Each site and saddle is converged to 0.03 eV/Å on DFT's own forces, and each saddle's DFT curvature along its path is negative or nearly zero, unless a doubt says otherwise. Forces had an SCF tolerance of 1e-6 eV an atom, which is looser than the default. Each energy had the default, and the program's search for lower electronic states. In a magnetic slab that search keeps the order of the slab's moments.", "PBEsol": "Converged in the same way at its own lattice constant (-0.2%), with a cutoff of 510 eV. Its points began at r²SCAN+rVV10's, and it had no search of its own for other sites or paths.", "RPBE": "Converged in the same way at its own lattice constant (+1.4%), with a cutoff of 510 eV. Its points began at r²SCAN+rVV10's, and it had no search of its own for other sites or paths.", "search": "The learned potential PET-MAD-S v1.6.0, corrected to this case's 40 r²SCAN+rVV10 points, proposed the structures. From 10 unlike places it found 6 sites and traced 8 paths between sites. Exchange with the surface's atoms isn't covered. Every energy here is DFT's, but which sites a saddle joins, and the stability of each point in other directions, rest on that corrected potential.", "left_out": "The energies have no zero-point or thermal part, and no spin–orbit coupling. The cell is neutral, and the surface has no defects but those named."}, "known_errors": ["No measurement on a strained, capped, alloyed or partly covered metal was compared. Against 87 measured barriers on flat faces, mostly of metals, r²SCAN+rVV10's median error is 26% (0.08 eV), more often too high than too low, which misses our mark of 20%. Between cases that share an adatom or a substrate and differ by over 0.1 eV, it has the right order in 169 of 186 pairs, with a mean error of 47% of the mean difference. The measurements have errors too, and those of different laboratories sometimes differ severalfold. On the 67 that all three have, the median errors are 25% in r²SCAN+rVV10, 26% in PBEsol and 19% in RPBE.", "Against 26 measured adsorption energies of metal atoms, nearly all on metals, r²SCAN+rVV10's median error is 26% (0.53 eV; always guessing the measured median gives 15%), and it binds too strongly in 21. That misses our mark of 10%.", "A harder search from other starts, begun on another potential, was made for 24 random cases of this sort. It changed none of 31 barriers by over 0.03 eV, and 2 more had a value in only one of the searches. Rearranged structures are only met by chance, and it met one over 0.1 eV below the usual search's lowest in 1 of those cases. In one its lowest site was 1.6 eV (20%) higher.", "In 15 random cases on flat metals, two more layers with a finer k-mesh and more vacuum changed barriers by a mean of 0.01 eV (2% of their mean size) and at most 0.03 eV, and adsorption energies by a mean of 0.04 eV (1% or less of their mean size) and at most 0.14 eV. In 1 case the larger cell gave no barrier. In one more the two cells' lowest sites were unlike structures, 2.8 eV apart.", "In 11 random cases on flat metals, a wider cell changed barriers by a mean of 0.01 eV (3% of their mean size) and at most 0.07 eV, and adsorption energies by a mean of 0.04 eV (1% of their mean size) and at most 0.11 eV. In one more the two cells' lowest sites were unlike structures, 1.1 eV apart."], "meanings": "An adsorption energy is from the clean slab and the free atom, and is negative where the atom binds. A barrier for hopping is the highest saddle on the lowest route that was found from the adatom's lowest site to a copy of it, less that site's energy. A structure counts as rearranged, and not as a site, if an atom of the slab has left its place, or if the adatom lies over 2 Å below where it would touch the slab from above (by covalent radii). The capping O isn't counted in that height, so a site may lie between the caps or under them. At a site the O may have moved to the next hollow, but not off the slab.", "doubts": ["Some of these results are doubtful; see the notes after them."], "energies_eV": {"barrier for hopping, in the easiest direction": {"r²SCAN+rVV10": 0.556, "PBEsol": 0.773, "RPBE": 0.862}, "adsorption energy": {"r²SCAN+rVV10": -4.401, "PBEsol": -5.487, "RPBE": -4.148}, "adsorption energy in the rearranged structure": {"r²SCAN+rVV10": -4.48}}, "agreement_between_methods": ["The barrier for hopping spans 0.306 eV among these 3 methods, or 42% of their mean size.", "The adsorption energy spans 1.339 eV among these 3 methods, or 29% of their mean size.", "They agree on the sign of each energy that more than one of them gives."], "rates_per_second": {"about": "At 25, 100, 250 and 400 °C, for crossing one copy of that saddle from the site that its barrier counts from, by transition-state theory with no tunnelling or recrossing. The prefactors haven't been checked against measurements, and an error of 0.1 eV in a barrier changes a rate 49-fold at 25 °C and 5.6-fold at 400 °C.", "hopping, in the easiest direction": {"prefactor": "6.2e12, 7.8e12, 1.1e13, 1.4e13 (assumed to be kT/h, so these rates may be tenfold off or more)", "r²SCAN+rVV10": "2.5e3, 2.4e5, 4.8e7, 9.6e8", "PBEsol": "5.3e-1, 2.8e2, 3.9e5, 2.3e7", "RPBE": "1.7e-2, 1.8e1, 5.4e4, 4.9e6", "fastest_over_slowest": "1.5e5, 1.4e4, 8.9e2, 2.0e2"}}, "routes_in_r²SCAN+rVV10": {"barrier for hopping, in the easiest direction": "Routes of this height span the whole plane. On the corrected potential one of them has 3 moves, of 0.4, 2.5 and 2.5 Å, and advances by (5.4, 0.0) Å."}, "sites_and_saddles_in_r²SCAN+rVV10": {"lowest site": {"nearest_neighbours_A": "1 O at 1.83, 2 Ru at 2.35, 1 Ru at 2.56", "height_over_the_clean_slab's_outermost_atom_A": 0.59, "most_displaced_atom_of_the_slab": "O, by 1.81 Å, with its neighbours 1 Ru at 1.83, 1 Ru at 1.98 Å", "adatom's_Bader_charge_e": 0.39, "adatom's_Hirshfeld_moment_muB": 0.0, "change_in_the_work_function_eV": -0.18, "atoms_around_the_adatom_A": "Ru 0.00 0.00 0.00; O -1.56 -0.90 0.30; Ru -0.18 1.59 -1.71; Ru 1.29 -0.95 -1.71; Ru -1.67 -0.96 -1.68; Ru 2.47 1.42 -1.79; Ru -2.87 1.44 -1.80; Ru -0.19 -3.21 -1.80; Ru -0.20 -0.12 -3.83"}, "saddle of the hop": {"energy_over_the_lowest_site_eV": 0.556, "place": "0.4 Å from a bridge", "nearest_neighbours_A": "1 O at 2.07, 1 Ru at 2.43, 1 Ru at 2.45, 1 Ru at 2.75", "height_over_the_clean_slab's_outermost_atom_A": 0.75, "most_displaced_atom_of_the_slab": "O, by 0.51 Å", "adatom's_Bader_charge_e": 0.36, "adatom's_Hirshfeld_moment_muB": 2.1, "cell's_moment_muB": 3.71, "change_in_the_work_function_eV": -0.54, "adatom's_rough_share_of_the_motion_along_the_path": 0.27, "atoms_around_the_adatom_A": "Ru 0.00 0.00 0.00; O -1.24 -1.60 -0.44; Ru -1.37 0.43 -1.96; Ru 1.41 0.34 -1.97; Ru 0.13 -2.07 -1.80; Ru -0.01 2.62 -1.83; Ru -2.69 -2.03 -1.83; O 1.42 3.50 -0.74; Ru 2.69 -2.04 -1.87; Ru -2.57 2.65 -1.90; Ru 0.04 1.15 -4.01"}, "other site 1": {"energy_over_the_lowest_site_eV": 0.144, "place": "0.2 Å from an hcp hollow (above an atom of the second layer)", "nearest_neighbours_A": "1 Ru at 2.43, 1 Ru at 2.51, 1 Ru at 2.52", "height_over_the_clean_slab's_outermost_atom_A": 0.79, "most_displaced_atom_of_the_slab": "O, by 0.09 Å", "adatom's_Bader_charge_e": 0.27, "adatom's_Hirshfeld_moment_muB": 2.26, "cell's_moment_muB": 5.05, "change_in_the_work_function_eV": -0.68, "atoms_around_the_adatom_A": "Ru 0.00 0.00 0.00; Ru 1.23 -0.71 -1.98; Ru -1.52 -0.65 -1.89; Ru -0.20 1.64 -1.89; O -1.51 -2.33 -0.74; O 1.26 2.48 -0.75; Ru -0.06 -3.09 -1.91; Ru 2.64 1.60 -1.91; Ru -2.77 1.60 -1.93; Ru -0.17 0.10 -4.03"}, "rearranged structure": {"energy_over_the_lowest_site_eV": -0.079, "nearest_neighbours_A": "1 O at 1.67, 3 Ru at 2.44", "height_over_the_clean_slab's_outermost_atom_A": 0.65, "most_displaced_atom_of_the_slab": "O, by 2.33 Å, with its neighbours 1 Ru at 1.67 Å", "adatom's_Bader_charge_e": 0.6, "adatom's_Hirshfeld_moment_muB": 0.0, "change_in_the_work_function_eV": 0.59, "atoms_around_the_adatom_A": "Ru 0.00 0.00 0.00; O 0.00 0.00 1.67; Ru -1.43 -0.82 -1.80; Ru 0.00 1.65 -1.80; Ru 1.43 -0.82 -1.80; Ru 0.00 -3.07 -1.86; Ru -2.66 1.53 -1.86; Ru 2.66 1.53 -1.86; Ru 0.00 0.00 -3.91"}}, "clean_surface": {"work_function_eV": {"r²SCAN+rVV10": 5.3, "PBEsol": 5.3, "RPBE": 5.07}, "top_layer's_d_band_centre_from_the_Fermi_level_eV": {"r²SCAN+rVV10": {"Ru": -1.76}}, "largest_Hirshfeld_moment_of_an_atom_muB": {"r²SCAN+rVV10": 0.21, "PBEsol": 0.0, "RPBE": 0.0}}, "free_atom": {"moment_muB": {"r²SCAN+rVV10": 4.0, "PBEsol": 4.0, "RPBE": 4.0}}, "notes_on_the_results": {"doubts": ["The search met a structure in which the atom has gone beneath the surface, or displaced or reacted with its atoms, and which is 0.08 eV lower in r²SCAN+rVV10. So any barriers are those of a metastable adatom, and the barrier to that structure, which wasn't calculated, may be lower.", "The clean slab is magnetic in r²SCAN+rVV10 (up to 0.21 μB on an atom), but not in PBEsol and RPBE. That magnetism may be an error of the functional, which its values then carry."]}, "run_times": ["r²SCAN+rVV10 relaxation of a bulk metal in the DFT code (2 atoms): 12 s on 8 vCPUs (AMD EPYC).", "r²SCAN+rVV10 relaxation of a clean slab (68 atoms): 830 s on 16 vCPUs (AMD EPYC).", "search for sites and paths on the learned potential PET-MAD-S v1.6.0 (69 atoms): 675 s on 8 vCPUs (Intel Xeon).", "r²SCAN+rVV10 single points that steer the search in the DFT code, 10 runs (69 atoms): 142 to 368 s each on 16 vCPUs (AMD EPYC).", "search for sites and paths on the learned potential PET-MAD-S v1.6.0, corrected to the DFT points so far, 3 runs (69 atoms): 401 to 630 s each on 8 vCPUs (AMD EPYC).", "r²SCAN+rVV10 points that settle a minimum, and its search for lower states, in the DFT code, 3 runs (69 atoms): 1,256 to 1,910 s each on 16 vCPUs (AMD EPYC).", "r²SCAN+rVV10 points that settle a saddle, and its search for lower states, in the DFT code, 2 runs (69 atoms): 1,680 to 2,001 s each on 16 vCPUs (AMD EPYC).", "r²SCAN+rVV10 single point of a clean slab, with the search for lower states, in the DFT code (68 atoms): 844 s on 16 vCPUs (AMD EPYC).", "r²SCAN+rVV10 states of a free atom in the DFT code (1 atoms): 60 s on 8 vCPUs (AMD EPYC).", "PBEsol relaxation of a bulk metal in the DFT code (2 atoms): 8 s on 8 vCPUs (AMD EPYC).", "PBEsol relaxation of a clean slab, 2 runs (68 atoms): 23 to 225 s each on 16 vCPUs (AMD EPYC).", "PBEsol single point of a clean slab, with the search for lower states, in the DFT code (68 atoms): 221 s on 16 vCPUs (AMD EPYC).", "PBEsol states of a free atom in the DFT code (1 atoms): 14 s on 8 vCPUs (AMD EPYC).", "PBEsol points that settle a minimum, and its search for lower states, in the DFT code, 2 runs (69 atoms): 310 to 593 s each on 16 vCPUs (AMD EPYC).", "PBEsol points that settle a saddle, and its search for lower states, in the DFT code, 2 runs (69 atoms): 407 to 826 s each on 16 vCPUs (AMD EPYC).", "RPBE relaxation of a bulk metal in the DFT code (2 atoms): 8 s on 8 vCPUs (AMD EPYC).", "RPBE relaxation of a clean slab, 2 runs (68 atoms): 22 to 273 s each on 16 vCPUs (AMD EPYC).", "RPBE single point of a clean slab, with the search for lower states, in the DFT code (68 atoms): 249 s on 16 vCPUs (AMD EPYC).", "RPBE states of a free atom in the DFT code (1 atoms): 18 s on 8 vCPUs (AMD EPYC).", "RPBE points that settle a minimum, and its search for lower states, in the DFT code, 2 runs (69 atoms): 400 to 1,796 s each on 16 vCPUs (AMD EPYC).", "RPBE points that settle a saddle, and its search for lower states, in the DFT code, 2 runs (69 atoms): 608 to 709 s each on 16 vCPUs (AMD EPYC)."]}